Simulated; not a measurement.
{"material": "amorphous Y₂O₃", "defect": "Si in place of Y", "method": "These results are calculated by density functional theory, in the hybrid HSE06 unless a key names another functional. The film is modelled by 6 periodic cells, with no surface, which were chosen from 12 for a low energy and a wide gap. First the learned potential PET-MAD-S 1.6 quenched them from the melt at about 600 K/ps, with springs to keep hot anions from pairing. r²SCAN then aged each by keeping whichever of over 100 local disturbances lowered it, and r²SCAN+rVV10 relaxed it to zero stress. Plain r²SCAN then relaxed its atoms once more. Each site is a random Y atom of a cell. The film only relaxes about the defect, and isn't melted or annealed with it, so an impurity that was there during growth may be bonded otherwise. Our plane-wave PAW DFT code relaxed each charge at fixed volume and spin, first in r²SCAN (500 eV) from distorted starts and from the neighbouring charges' structures, and then in HSE06 (450 eV) from the best of those, at the k-point (¼, ¼, ¼), with Γ too for the band edges. Spin–orbit coupling and zero-point motion are left out. Charged cells have Kumagai and Oba's correction, and vertical levels that of Gake et al., both in our own code, with the film's dielectric constants from perturbation theory in r²SCAN, at Γ in one to three of its cells.", "known_error": "In our tests, mostly on vacancies, H and main-group guests in oxides and nitrides, a site's thermodynamic level in HSE06 moved by 0.05 eV in VASP at the same structures (root mean square), by 0.2 in a cell four times as large, and by 0.2 with 60% more starts, which moved a mean of six sites by 0.1. Most hardly moved, and a few by 1 eV or more. Those starts moved HSE06's vertical levels by 0.4 eV, and formation energies in both HSE06 and r²SCAN by 0.2, apart from two sites in Si₃N₄. Where we compared them, HSE06's gaps of such cells lay from about 1.5 eV under measured ones (SiO₂ and AlN) to about 1 over (Nb₂O₅), so whether a level near an edge is in a real film's gap isn't settled.", "check_against_measurements": "In HSE06, eleven vertical levels in amorphous oxides were 0.9 eV from measured absorption, photoemission and detrapping energies (root mean square), which misses our bar of 0.6, though an absorption also has the attraction that these leave out. The error in a change was 1.2 eV, against 2.1 for predicting none. HSE06's thermodynamic levels in two silicate glasses failed against redox potentials in melts: under 80% of pairs were in order, and changes were worse than predicting none. A melt compensates each charge and these cells don't, and the errors follow the defect's charge, by about 1 eV for each unit.", "definitions": "A level is the Fermi level at which two relaxed charges are equal in energy, whatever barrier lies between them. A vertical level keeps the atoms of its first charge, and has no attraction between electron and hole. Each method's edges are its own highest filled and lowest empty levels of the same cell with nothing added. They can be tail states, and they and the film's own traps can lie on the miscoordinated atoms that a fast quench leaves. U is the level at which a charge gains an electron less that at which it loses one. It is given only at sites where every carrier is on or beside the defect, and the spin on the Si changes in both steps with no bond between anions made or broken, so its mean needn't be the difference of the mean levels. A carrier counts as spread if under about half of it lies in a sphere of 15 atoms' volume. So small a cell can't hold a shallow, hydrogen-like state. A state with no unpaired electron is spin-restricted. Each method has its own state of each charge, which is the lowest that it found, except that one with a spread carrier has to be 0.7 eV lower to count, and one with a carrier trapped elsewhere 0.5 eV. Charges that weren't tried can be lower, as the film itself can trap further carriers. A bond is any contact within 0.45 Å of the covalent radii's sum that no third atom bridges at over 80°. Formation energies have the Fermi level at the method's own valence edge, and exchange atoms with Si and hcp Y. They leave out what the glass itself gained, where undoing the defect shows a gain. If the Si held all the change, its formal valence would be the charge plus 3.", "charges_tried": ["+1", "0", "−1"], "sites": 5, "further_sites_left_out_as_their_cells_began_to_crystallise_in_the_search": ["site 5 of 6"], "levels": [{"charges": "+1/0", "above_valence_edge_in_hse06_ev": {"mean": 4.51, "standard_deviation": 0.1, "sites": 5}, "below_conduction_edge_in_hse06_ev": {"mean": 0.72, "standard_deviation": 0.12, "sites": 5}, "above_valence_edge_by_site_in_hse06_ev": [4.58, 4.48, 4.51, 4.63, 4.36], "above_valence_edge_where_all_carriers_are_on_or_beside_the_defect_in_hse06_ev": {"mean": 4.63, "sites": 1}, "above_valence_edge_in_r2scan_ev": {"mean": 3.68, "standard_deviation": 0.09, "sites": 5}, "notes_on_hse06": ["At 4 of the 5 sites a carrier lies mainly on the film's atoms beyond the defect's first neighbours at charge 0, in a trap that the film has anyway or that the defect made."]}, {"charges": "0/−1", "above_valence_edge_in_hse06_ev": {"mean": 3.94, "standard_deviation": 0.48, "sites": 5}, "below_conduction_edge_in_hse06_ev": {"mean": 1.29, "standard_deviation": 0.46, "sites": 5}, "above_valence_edge_by_site_in_hse06_ev": [4.38, 4.02, 3.7, 3.24, 4.35], "above_valence_edge_where_all_carriers_are_on_or_beside_the_defect_in_hse06_ev": {"mean": 3.24, "sites": 1}, "above_valence_edge_in_r2scan_ev": {"mean": 3.23, "standard_deviation": 0.45, "sites": 5}, "notes_on_hse06": ["At 4 of the 5 sites a carrier lies mainly on the film's atoms beyond the defect's first neighbours at charge 0, in a trap that the film has anyway or that the defect made."]}, {"charges": "+1/−1", "above_valence_edge_in_hse06_ev": {"mean": 4.23, "standard_deviation": 0.21, "sites": 5}, "below_conduction_edge_in_hse06_ev": {"mean": 1.01, "standard_deviation": 0.19, "sites": 5}, "above_valence_edge_by_site_in_hse06_ev": [4.48, 4.25, 4.11, 3.94, 4.35], "above_valence_edge_in_r2scan_ev": {"mean": 3.45, "standard_deviation": 0.22, "sites": 5}}], "vertical_levels": [{"from_charge": "0", "to_charge": "+1", "above_valence_edge_in_hse06_ev": {"mean": 0.91, "sites": 1}, "below_conduction_edge_in_hse06_ev": {"mean": 4.24, "sites": 1}, "above_valence_edge_by_site_in_hse06_ev": [null, null, null, 0.91, null], "notes_on_hse06": ["At 4 of the 5 sites there is no value, as a carrier lay away from the defect, the orbital nearest the gap wasn't the defect's, the changed state wasn't found on it, or a calculation failed. The mean leaves such sites out."]}, {"from_charge": "0", "to_charge": "−1", "above_valence_edge_in_hse06_ev": {"mean": 4.63, "sites": 1}, "below_conduction_edge_in_hse06_ev": {"mean": 0.53, "sites": 1}, "above_valence_edge_by_site_in_hse06_ev": [null, null, null, 4.63, null], "notes_on_hse06": ["At 4 of the 5 sites there is no value, as a carrier lay away from the defect, the orbital nearest the gap wasn't the defect's, the changed state wasn't found on it, or a calculation failed. The mean leaves such sites out."]}, {"from_charge": "−1", "to_charge": "0", "above_valence_edge_in_hse06_ev": {"mean": 1.68, "standard_deviation": 0.23, "sites": 5}, "below_conduction_edge_in_hse06_ev": {"mean": 3.55, "standard_deviation": 0.28, "sites": 5}, "above_valence_edge_by_site_in_hse06_ev": [1.76, 1.29, 1.66, 1.84, 1.86]}], "u_by_charge_in_hse06_ev": {"0": {"mean": -1.39, "sites": 1}}, "states_in_hse06": [{"charge": "+1", "sites_where_it_is_the_lowest_of_the_charges_tried_somewhere_in_the_gap": 5, "sites_by_unpaired_electrons": {"0": 5}, "bonds_of_the_added_Si": {"O": {"mean_number": 4.0, "mean_length_angstrom": 1.65}}, "formation_energy_in_r2scan_ev": {"mean": 0.09, "standard_deviation": 0.74, "sites": 5}}, {"charge": "0", "sites_by_where_its_carriers_lie": {"some trapped elsewhere in the film": 4, "on or beside the defect": 1}, "sites_where_it_is_the_lowest_of_the_charges_tried_somewhere_in_the_gap": 0, "sites_by_unpaired_electrons": {"1": 5}, "sites_by_element_with_most_spin": {"Y": 4, "Si": 1}, "the_guests_spin_and_bonds_are_of": "the 1 of these sites with no carrier elsewhere", "spin_on_the_added_Si_where_the_state_has_unpaired_electrons": {"mean": 0.54, "sites": 1}, "bonds_of_the_added_Si": {"O": {"mean_number": 3.0, "mean_length_angstrom": 1.64}, "Y": {"mean_number": 1.0, "mean_length_angstrom": 3.02}}, "formation_energy_in_r2scan_ev": {"mean": 3.77, "standard_deviation": 0.67, "sites": 5}}, {"charge": "−1", "sites_by_where_its_carriers_lie": {"on or beside the defect": 5}, "sites_where_it_is_the_lowest_of_the_charges_tried_somewhere_in_the_gap": 5, "sites_by_unpaired_electrons": {"0": 5}, "bonds_of_the_added_Si": {"O": {"mean_number": 3.0, "mean_length_angstrom": 1.73}, "Y": {"mean_number": 0.6, "mean_length_angstrom": 3.03}}, "formation_energy_in_r2scan_ev": {"mean": 6.99, "standard_deviation": 0.58, "sites": 5}}], "film": {"cells": 6, "atoms_in_a_cell": {"O": 63, "Y": 42}, "atoms_of_all_its_cells_by_number_of_bonds_in_r2scan": {"O": {"3": 35, "4": 296, "5": 45, "6": 2}, "Y": {"5": 39, "6": 160, "7": 53}}, "density_in_r2scan_rvv10_g_per_cm3": 5.09, "static_dielectric_constant_in_r2scan": 17.94, "electronic_dielectric_constant_in_r2scan": 3.91, "gap_in_hse06_ev": 5.2, "gap_in_r2scan_ev": 4.19, "cells_found_to_trap_one_hole_stably_with_nothing_added_in_hse06": "6 of 6", "level_of_that_hole_above_valence_edge_in_hse06_ev": {"mean": 0.88, "standard_deviation": 0.12, "sites": 6}, "cells_found_to_trap_one_electron_stably_with_nothing_added_in_hse06": "6 of 6", "level_of_that_electron_above_valence_edge_in_hse06_ev": {"mean": 4.74, "standard_deviation": 0.13, "sites": 6}}, "run_times": ["a batch of r²SCAN relaxations in our DFT code, 132 runs (105 atoms): 16 to 1,186 s each on 16 vCPUs (AMD EPYC, Intel Xeon).", "a batch of r²SCAN single points in our DFT code, 6 runs (105 atoms): 10 to 14 s each on 16 vCPUs (AMD EPYC).", "a batch of HSE06 relaxations in our DFT code, 30 runs (105 atoms): 95 to 1,586 s each on 16 vCPUs (AMD EPYC, Intel Xeon).", "a batch of HSE06 single points in our DFT code, 12 runs (105 atoms): 34 to 557 s each on 16 vCPUs (AMD EPYC)."]}